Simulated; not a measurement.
{"formula": "Ba2SrSeO6", "space_group": "Fm-3m", "property": "phonon spectrum", "method": {"name": "harmonic phonons by finite displacements in r²SCAN", "program": "The DFT code for the forces and phonopy 4.13 for the interpolation, with our own scripts for the force constants and sums", "known_error": "In our tests of r²SCAN on insulators without moments, the highest optical frequency at Γ, without any longitudinal shift, was typically 1.3% from the measured one (91 crystals) and the entropy at 298 K 1.2% (62), with nine in ten within about 6 and 4%, but one soft polar mode was 30% too low."}, "notes": ["The force constants are from frozen waves at 6 distinct wavevectors, on a superlattice that is at least 16 Å across.", "The LO–TO splitting is from Born charges and ε∞ found by perturbation theory with r²SCAN.", "The sums over the modes are given whether or not the crystal survives to each temperature, and leave out anharmonicity and thermal expansion.", "An instability between the calculated wavevectors could be missed, as could a weak one to a uniform strain.", "The Debye temperature is that of a Debye spectrum with the same mean frequency, and can lie far from the usual one, which rests on the sound waves.", "The dispersion's lines are in the reciprocal axes of the conventional cell, and run from Γ up to the wave that doubles the primitive cell. A point with * is interpolated, which is least sure for the lowest branches, and can make a real mode imaginary. At ζ = 0 the longitudinal modes have their shift for that direction.", "The remaining notes are on the crystal's structure and ground state.", "The gap in r²SCAN is typically 20 to 30% too narrow, by our tests."], "values": {"has_imaginary_modes": false, "highest_frequency_cm-1": 725, "optical_frequencies_at_gamma_cm-1": [65, 65, 65, 103, 103, 103, 115, 115, 115, 203, 203, 203, 304, 304, 304, 446, 446, 446, 452, 452, 452, 552, 552, 606, 606, 606, 725], "frequencies_at_zone_boundary_cm-1": {"X": [75, 78, 78, 79, 79, 105, 119, 119, 134, 152, 152, 152, 207, 207, 209, 314, 314, 325, 444, 444, 459, 459, 482, 525, 551, 604, 604, 604, 655, 718], "L": [80, 80, 88, 88, 92, 97, 103, 128, 128, 148, 148, 186, 186, 196, 196, 298, 324, 324, 448, 448, 449, 449, 478, 520, 550, 550, 604, 604, 699, 719]}, "dispersion_cm-1": {"(ζ, 0, 0)": {"ζ = 0": [0, 0, 0, 65, 65, 65, 103, 103, 103, 115, 115, 143, 203, 203, 256, 304, 304, 304, 446, 446, 452, 452, 452, 523, 552, 552, 606, 606, 690, 725], "ζ = 1/2": [50, 50, 88, 90, 95, 95, 101, 115, 115, 118, 118, 174, 206, 206, 213, 309, 309, 315, 445, 445, 455, 455, 467, 517, 551, 571, 605, 605, 681, 722], "ζ = 1": [75, 78, 78, 79, 79, 105, 119, 119, 134, 152, 152, 152, 207, 207, 209, 314, 314, 325, 444, 444, 459, 459, 482, 525, 551, 604, 604, 604, 655, 718]}, "(ζ, ζ, 0)": {"ζ = 0": [0, 0, 0, 65, 65, 65, 103, 103, 103, 115, 115, 143, 203, 203, 256, 304, 304, 304, 446, 446, 452, 452, 452, 523, 552, 552, 606, 606, 690, 725], "ζ = 1/2": [67, 76, 83, 91, 97, 105, 113, 121, 127, 131, 147, 174, 185, 207, 208, 306, 315, 324, 445, 448, 449, 451, 488, 513, 550, 565, 604, 604, 689, 719], "ζ = 1": [75, 78, 78, 79, 79, 105, 119, 119, 134, 152, 152, 152, 207, 207, 209, 314, 314, 325, 444, 444, 459, 459, 482, 525, 551, 604, 604, 604, 655, 718]}, "(ζ, ζ, ζ)": {"ζ = 0": [0, 0, 0, 65, 65, 65, 103, 103, 103, 115, 115, 143, 203, 203, 256, 304, 304, 304, 446, 446, 452, 452, 452, 523, 552, 552, 606, 606, 690, 725], "ζ = 1/4*": [53, 53, 81, 86, 98, 98, 98, 103, 103, 128, 128, 145, 197, 197, 242, 301, 314, 314, 445, 445, 452, 452, 464, 522, 551, 551, 605, 605, 693, 723], "ζ = 1/2": [80, 80, 88, 88, 92, 97, 103, 128, 128, 148, 148, 186, 186, 196, 196, 298, 324, 324, 448, 448, 449, 449, 478, 520, 550, 550, 604, 604, 699, 719]}}, "density_of_states": {"bin_width_cm-1": 40, "percent_of_modes": [0, 7, 18, 13, 6, 6, 0, 7, 3, 0, 0, 15, 5, 5, 2, 7, 1, 5, 1]}, "mean_frequency_cm-1": 313, "mean_frequency_by_element_cm-1": {"Ba": 95, "Sr": 178, "Se": 324, "O": 406}, "debye_temperature_of_the_mean_frequency_K": 600, "widest_gap_cm-1": 119, "branch_groups": [{"branches": 15, "range_cm-1": [0, 256], "kinetic_energy_percent": {"Ba": 40, "O": 31, "Sr": 20}}, {"branches": 3, "range_cm-1": [298, 325], "kinetic_energy_percent": {"O": 100}}, {"branches": 6, "range_cm-1": [444, 525], "kinetic_energy_percent": {"O": 77, "Se": 22}}, {"branches": 4, "range_cm-1": [550, 606], "kinetic_energy_percent": {"O": 97}}, {"branches": 1, "range_cm-1": [655, 699], "kinetic_energy_percent": {"O": 90}}, {"branches": 1, "range_cm-1": [716, 725], "kinetic_energy_percent": {"O": 99}}], "zero_point_energy_meV_per_atom": 58.2, "vibrational_free_energy_meV_per_atom": {"50 K": 58, "100 K": 55, "200 K": 42, "298 K": 21, "600 K": -81, "1000 K": -272}, "vibrational_entropy_J_per_K_mol_atoms": {"50 K": 2.4, "100 K": 7.7, "200 K": 16.9, "298 K": 24.2, "600 K": 39.6, "1000 K": 51.8}, "isochoric_heat_capacity_J_per_K_mol_atoms": {"50 K": 5.1, "100 K": 10.3, "200 K": 16.5, "298 K": 19.9, "600 K": 23.4, "1000 K": 24.4}, "isochoric_specific_heat_at_298_K_J_per_g_K": 0.371, "mean_on_site_force_constant_N_per_m": {"Ba": 86, "Sr": 186, "Se": 630, "O": 191}, "rms_displacement_along_one_axis_at_298_K_Å": {"Ba": 0.087, "Sr": 0.067, "Se": 0.057, "O": 0.102}, "rms_displacement_along_one_axis_at_0_K_Å": {"Ba": 0.038, "Sr": 0.035, "Se": 0.031, "O": 0.062}}, "structure": {"cell": {"a": 8.379}, "sites": [["Ba", "8c", 0.25, 0.25, 0.25], ["Sr", "4a", 0, 0, 0], ["Se", "4b", 0.5, 0.5, 0.5], ["O", "24e", 0.2838, 0, 0]], "relaxed_in": "r²SCAN", "starting_structure": "a calculated one from the Materials Project"}, "ground_state": {"method": "r²SCAN", "program": "dft", "energy_above_hull_meV_per_atom": 0, "magnetic_order": "none"}, "notes_on_the_results": {"notes": ["The optical frequencies at Γ are without the shift of the longitudinal modes, which takes none above the highest.", "The zone's boundary is listed only where a wave doubles the cell. The softest mode there has 100% of its kinetic energy on Ba, and moves the atoms mostly along the wavevector. Ba moves furthest."]}, "run_times": {"this_property": ["r²SCAN single point, 5 runs (10 atoms, 128 k-points): 8 to 25 s each on 4 vCPUs (AMD EPYC), summing to 1.7 min.", "r²SCAN single point, 20 runs: from 7 s (20 atoms, 64 k-points) to 25 s (40 atoms, 32 k-points) on 16 vCPUs (AMD EPYC), summing to 5.7 min.", "r²SCAN DFPT permittivity and Born charges with their ground state (10 atoms, 4×4×4 k-mesh, further k-points of its own for the field's response): 16 s on 4 vCPUs (Intel Xeon Platinum 8375C).", "phonopy, phonon spectrum and thermal properties from given force constants (10 atoms): 2 s on 4 vCPUs (AMD EPYC).", "phonopy, phonon density of states from given force constants (10 atoms): 2 s on 4 vCPUs (AMD EPYC).", "phonopy, phonon dispersion from given force constants (10 atoms): 2 s on 4 vCPUs (AMD EPYC).", "Together these used 99 vCPU-minutes."]}}